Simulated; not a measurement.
{"fragment": "NH2", "formula": "H2N", "covered_by": "acac*, 4 in the cell, or 2.5 a nm²", "abbreviations": {"acac": "acetylacetonate, C5H7O2"}, "face": "Ru(0001)", "about": "Part of a network of reactions for the thermal atomic layer deposition of Ru on itself. The slab was cut from the crystal at rev-vdW-DF2's lattice (a = 2.711, c = 4.276 Å), and is 6.4 Å thick, with its lowest 50% of atoms held. In rev-vdW-DF2's tests of this slab with Cl, CO and an adatom, a finer k-mesh than the energies' moved an energy of adsorption by up to 0.01 eV (0.5%), a wider cell (where the site was the same) by 0.01 eV (0.6%), and more held layers by 0.07 eV (3.3%), where the percentages are of those energies' mean size.", "method": "Plane-wave PAW DFT in our DFT code. rev-vdW-DF2 made the structures and vibrations, from starts that learned potentials proposed, and r²SCAN+rVV10, optB88-vdW and RPBE are single points on those structures. optB88-vdW is close kin to rev-vdW-DF2, so their agreement shows little. RPBE has no dispersion, so it binds large fragments too weakly, to the slab and to each other. A star marks what is adsorbed. Energies are electronic, with no zero-point energy unless they say so. PET-MAD ran with D3 dispersion. The slab is Ru100, with its lowest 50 atoms held, in a cell of 1.59 nm² by 25 Å, with a dipole correction. Its k-mesh is 2×2 shifted for structures and 3×3 shifted for energies, which are extrapolated from a Gaussian smearing of 0.2 eV. Each energy had a search for lower electronic states. rev-vdW-DF2's also tested for a magnet, and the other methods have spin only where it found one. In a bond or a structure the slab's atoms are marked (s) and the layer's (l), and z is from the slab's highest atom under the layer alone. Atoms count as bonded within 1.22 times the sum of their covalent radii plus 0.1 Å, and hollows of different stacking aren't told apart. Wavenumbers are with the slab held still, so by the reduced mass the stretch of a bond to one of its atoms is too low, by up to about half where that atom is much the lighter. The layer is held still too, so the stretch of a heavy atom's bond to one of its light atoms can be several times too low. The layer's copies are spectators, and whatever the equation names is added to them. Every structure has that same count, which stay whole on the slab but are arranged anew, and its energy is taken against the layer alone, as its own search arranged it, which needn't be the lowest way. What is added can squeeze the spectators into the rest of a small cell, which can cost more than on a wide face at this coverage. Only a metal atom that is added, bare or in a complex, may bond to spectators, and not if one of its ligands is their like. Any other bond to one counts as another species, and so as another step. Whether such a layer would form, or last at a process's temperature, isn't tested here.", "the_layer_alone_in_rev-vdW-DF2": {"copies_by_their_bonds": {"C to 1 Ru (×2); O to 1 Ru (×2)": 2, "C to 1 Ru (×3); O to 1 Ru; O to 2 Ru": 1, "C to 1 Ru; H to 1 Ru (×2); O to 1 Ru (×2)": 1}}, "known_errors": ["Against 9 binding energies of H, O and small molecules on Ru, Rh and Ir, derived from measurements, the mean absolute error was 0.33 eV (29% of the mean size) in rev-vdW-DF2, 0.49 (43%) in r²SCAN+rVV10, 0.33 (29%) in optB88-vdW and 0.29 (25%) in RPBE. In rev-vdW-DF2, all of them were too strong. RPBE's error is mostly that of NH₃ and two alkanes, which it binds too weakly or not at all. In rev-vdW-DF2, 7 differences between them of over 0.2 eV (0.61 on average) were 25% off, and 100% had the right sign. So rev-vdW-DF2 missed our pass mark (0.2 eV and 25%, with differences under 50% off and 85% right in sign). Trends between faces are barely tested. No measured case had a halogen, a precursor or a large ligand, or was on Mo or a compound.", "That check is of clean faces. Among spectators only two values were checked, water's binding among O on Ru and CO's barrier to burning among O on Rh (with 0.44 of a layer, against the measured 0.5), and the mean absolute error was 0.18 eV (20% of the mean size) in rev-vdW-DF2, 0.33 (37%) in r²SCAN+rVV10, 0.18 (21%) in optB88-vdW and 0.27 (30%) in RPBE. These are too few for a pass.", "A lower arrangement may exist. A fragment that is no step's reactant has seldom had such a start.", "Of 161 random states and tops on covered faces, a search twice as long from another seed found one lower by over 0.1 eV for 29 (18%), by 1.12 eV at most, and only a higher one for 25. It found one for 1 of the 2 that had none.", "In 14 random cases with no spin in the narrower cells, VASP's r²SCAN+rVV10 gave the saddles' heights over their two ends within 0.008 eV of this program's on average (1.0% of their mean size), and 0.04 eV at worst."], "search": "The learned potential PET-MAD relaxed 56 starts, and then 32 changes to the lowest. Some were set aside, as a spectator broke up (4 starts). Another learned potential relaxed the lowest again. DFT relaxed 4 of the proposed structures.", "reaction": "NH3(g) → NH2* + 0.5 H2(g)", "its_energy_eV": {"covered": {"rev-vdW-DF2": -0.71, "r²SCAN+rVV10": -0.88, "optB88-vdW": -0.74, "RPBE": -0.08, "range": "0.80 eV, 133% of their mean size (0.17 eV without RPBE)", "signs": "agree"}, "clean": {"rev-vdW-DF2": -0.75, "r²SCAN+rVV10": -0.81, "optB88-vdW": -0.73, "RPBE": -0.18}}, "rise_from_the_clean_face_eV": {"rev-vdW-DF2": 0.04, "r²SCAN+rVV10": -0.07, "optB88-vdW": 0.0, "RPBE": 0.11, "range": "0.18 eV, of values near zero (0.11 eV without RPBE)", "signs": "differ"}, "in_rev-vdW-DF2": {"bonded": "N to 2 Ru", "bonded_on_the_clean_face": "N to 2 Ru", "bonds_to_the_slab_Å": {"N1–Ru(s)": [2.12, 2.12]}, "own_bonds_Å": {"N1–H2": 1.03, "N1–H3": 1.03}, "bader_charge_e": -0.35, "bader_charges_e": {"N1": -1.08, "H2": 0.41, "H3": 0.32}, "work_function_eV": {"the_layer_alone": 3.63, "with_it": 3.31}, "wavenumbers_cm-1": "265 295 471 677 686 782 1462 3211 3361", "to_the_nearest_spectators_Å": ["H2–O(l) 1.88", "H3–H(l) 2.25", "H3–H(l) 2.40"], "structure_Å": "N1 0.00 0.00 1.56; H2 0.05 0.85 2.15; H3 -0.01 -0.84 2.15; Ru(s) -1.31 0.15 -0.10; Ru(s) 1.30 0.15 -0.11; O(l) 0.21 2.72 1.97; H(l) 1.76 -2.12 2.68; H(l) -2.28 -1.38 2.73"}, "notes": ["Some of the clean face's values are from a cell of another width."], "run_times": ["a search for a fragment's layers with the learned potential PET-MAD (226 atoms): 8,138 s on 16 vCPUs (AMD EPYC).", "anneals by molecular dynamics, and relaxations with a learned potential, and not DFT (156 atoms): 108 s on one shared H100.", "relaxations with a learned potential, and not DFT, 2 runs (156 to 159 atoms): 3 s each on one shared H100.", "rev-vdW-DF2 relaxation of a slab in our DFT code, 8 runs (156 to 159 atoms): 299 to 1,219 s each on 16 vCPUs (AMD EPYC).", "a run of our DFT code that needed more memory (156 atoms): 382 s on 16 vCPUs (AMD EPYC).", "rev-vdW-DF2 single point on a slab in our DFT code, with a search for lower electronic states (156 atoms): 546 s on 32 vCPUs (AMD EPYC).", "a search for a fragment's poses with the learned potential PET-MAD (103 atoms): 117 s on 16 vCPUs (Intel Xeon).", "a search for a fragment's poses among spectators with the learned potential PET-MAD (159 atoms): 627 s on 16 vCPUs (AMD EPYC).", "rev-vdW-DF2 single point on a slab in our DFT code, with a search for lower electronic states, 3 runs (156 to 159 atoms): 96 to 1,074 s each on 16 vCPUs (AMD EPYC).", "r²SCAN+rVV10 single point on a slab in our DFT code, with a search for lower electronic states, 2 runs (156 to 159 atoms): 436 to 575 s each on 16 vCPUs (AMD EPYC).", "optB88-vdW single point on a slab in our DFT code, with a search for lower electronic states, 2 runs (156 to 159 atoms): 174 to 288 s each on 16 vCPUs (AMD EPYC, Intel Xeon).", "RPBE single point on a slab in our DFT code, with a search for lower electronic states, 2 runs (156 to 159 atoms): 143 to 145 s each on 16 vCPUs (AMD EPYC).", "rev-vdW-DF2 force constants of an adsorbate by finite differences in our DFT code (159 atoms): 1,004 s on 16 vCPUs (AMD EPYC)."]}